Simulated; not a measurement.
{"series": "on bare Pt(111): first MCl₅ dissociates at its bond to Cl; and in this step the fragment gives Cl to the face", "what_changes": "the central atom M", "about": "These values are gathered from the members' own records, and the series may have further members that aren't given here. A pair of members is compared in the methods that have both. The methods disagree on it if two put it in opposite orders, each by more than any stated margin, and it's otherwise too close to tell if one is within that margin. Signs are counted likewise. A percentage is null where the mean size is within the margin. Agreement between methods doesn't show that they're right.", "quantities": [{"quantity": "the barrier from the lowest earlier minimum on the surface to the saddle, in eV", "methods_and_checks": ["Plane-wave PAW DFT on slabs in the DFT code, with no zero-point terms. A learned potential proposed the structures, r²SCAN+rVV10 converged them, and any other method is a single point on those. This sort of step hasn't been checked against measurements. Where 17 of our saddles' energies from the gas were set against experiments, mostly for small molecules on silicon and metals, r²SCAN+rVV10 was off by 0.38 eV on average (70% of their mean size), and too low in 16. On the same structures the error was 0.30 eV (55%) in rev-vdW-DF2, 0.28 eV (51%) in RPBE. RPBE has no dispersion term, so can put a state that dispersion binds, as it does a large adsorbed molecule, far too high. The methods' agreement is therefore also counted without it."], "members": [{"member": "Mo", "note": "Its own record lists a doubt.", "r²SCAN+rVV10": 0.23, "rev-vdW-DF2": -0.04, "RPBE": -0.19}, {"member": "W", "note": "Its own record lists a doubt.", "r²SCAN+rVV10": 0.14, "rev-vdW-DF2": 0.18, "RPBE": 0.07}], "agreement": {"margin": 0.03, "all methods but RPBE": {"on_each_member's_sign": {"agree": 1, "disagree": 1}, "on_each_pair's_order": {"agree": 0, "disagree": 1}}, "all methods": {"on_each_member's_sign": {"agree": 1, "disagree": 1}, "on_each_pair's_order": {"agree": 0, "disagree": 1}}, "rev-vdW-DF2 against r²SCAN+rVV10": {"on_each_member's_sign": {"agree": 1, "disagree": 1}, "on_each_pair's_order": {"agree": 0, "disagree": 1}, "mean_difference": -0.115, "mean_absolute_difference_as_percent_of_the_mean_size": 83.8, "mean_absolute_difference_in_changes_between_members_as_percent_of_their_mean_size": 344.4}, "RPBE against r²SCAN+rVV10": {"on_each_member's_sign": {"agree": 1, "disagree": 1}, "on_each_pair's_order": {"agree": 0, "disagree": 1}, "mean_difference": -0.245, "mean_absolute_difference_as_percent_of_the_mean_size": 132.4, "mean_absolute_difference_in_changes_between_members_as_percent_of_their_mean_size": 388.9}}}, {"quantity": "the largest rise on the whole way from the reactants to the products, any desorption included, in eV", "methods_and_checks": ["Plane-wave PAW DFT on slabs in the DFT code, with no zero-point terms. A learned potential proposed the structures, r²SCAN+rVV10 converged them, and any other method is a single point on those. This sort of step hasn't been checked against measurements. Where 17 of our saddles' energies from the gas were set against experiments, mostly for small molecules on silicon and metals, r²SCAN+rVV10 was off by 0.38 eV on average (70% of their mean size), and too low in 16. On the same structures the error was 0.30 eV (55%) in rev-vdW-DF2, 0.28 eV (51%) in RPBE. RPBE has no dispersion term, so can put a state that dispersion binds, as it does a large adsorbed molecule, far too high. The methods' agreement is therefore also counted without it."], "members": [{"member": "Mo", "note": "Its own record lists a doubt.", "r²SCAN+rVV10": 0.23, "rev-vdW-DF2": 0.0, "RPBE": 0.0}, {"member": "W", "note": "Its own record lists a doubt.", "r²SCAN+rVV10": 0.14, "rev-vdW-DF2": 0.18, "RPBE": 0.07}], "agreement": {"margin": 0.03, "all methods but RPBE": {"on_each_member's_sign": {"agree": 1, "disagree": 0, "too_close_to_tell": 1}, "on_each_pair's_order": {"agree": 0, "disagree": 1}}, "all methods": {"on_each_member's_sign": {"agree": 1, "disagree": 0, "too_close_to_tell": 1}, "on_each_pair's_order": {"agree": 0, "disagree": 1}}, "rev-vdW-DF2 against r²SCAN+rVV10": {"on_each_member's_sign": {"agree": 1, "disagree": 0, "too_close_to_tell": 1}, "on_each_pair's_order": {"agree": 0, "disagree": 1}, "mean_difference": -0.095, "mean_absolute_difference_as_percent_of_the_mean_size": 73.0, "mean_absolute_difference_in_changes_between_members_as_percent_of_their_mean_size": 300.0}, "RPBE against r²SCAN+rVV10": {"on_each_member's_sign": {"agree": 1, "disagree": 0, "too_close_to_tell": 1}, "on_each_pair's_order": {"agree": 0, "disagree": 1}, "mean_difference": -0.15, "mean_absolute_difference_as_percent_of_the_mean_size": 81.1, "mean_absolute_difference_in_changes_between_members_as_percent_of_their_mean_size": 177.8}}}, {"quantity": "the reaction energy, in eV", "methods_and_checks": ["Plane-wave PAW DFT on slabs in the DFT code, with no zero-point terms. A learned potential proposed the structures, r²SCAN+rVV10 converged them, and any other method is a single point on those. This sort of step hasn't been checked against measurements. Where 17 of our saddles' energies from the gas were set against experiments, mostly for small molecules on silicon and metals, r²SCAN+rVV10 was off by 0.38 eV on average (70% of their mean size), and too low in 16. On the same structures the error was 0.30 eV (55%) in rev-vdW-DF2, 0.28 eV (51%) in RPBE. RPBE has no dispersion term, so can put a state that dispersion binds, as it does a large adsorbed molecule, far too high. The methods' agreement is therefore also counted without it."], "members": [{"member": "Mo", "note": "Its own record lists a doubt.", "r²SCAN+rVV10": 0.03, "rev-vdW-DF2": -0.15, "RPBE": -0.28}, {"member": "W", "note": "Its own record lists a doubt.", "r²SCAN+rVV10": -0.08, "rev-vdW-DF2": 0.05, "RPBE": -0.01}], "agreement": {"margin": 0.03, "all methods but RPBE": {"on_each_member's_sign": {"agree": 0, "disagree": 1, "too_close_to_tell": 1}, "on_each_pair's_order": {"agree": 0, "disagree": 1}}, "all methods": {"on_each_member's_sign": {"agree": 0, "disagree": 1, "too_close_to_tell": 1}, "on_each_pair's_order": {"agree": 0, "disagree": 1}}, "rev-vdW-DF2 against r²SCAN+rVV10": {"on_each_member's_sign": {"agree": 0, "disagree": 1, "too_close_to_tell": 1}, "on_each_pair's_order": {"agree": 0, "disagree": 1}, "mean_difference": -0.025, "mean_absolute_difference_as_percent_of_the_mean_size": 281.8, "mean_absolute_difference_in_changes_between_members_as_percent_of_their_mean_size": 281.8}, "RPBE against r²SCAN+rVV10": {"on_each_member's_sign": {"agree": 0, "disagree": 0, "too_close_to_tell": 2}, "on_each_pair's_order": {"agree": 0, "disagree": 1}, "mean_difference": -0.12, "mean_absolute_difference_as_percent_of_the_mean_size": 345.5, "mean_absolute_difference_in_changes_between_members_as_percent_of_their_mean_size": 345.5}}}]}